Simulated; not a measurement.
{"formula": "Ca4Sb2S", "space_group": "I4/mmm", "property": "refractive index and optical absorption", "method": {"name": "r²SCAN+rVV10 by independent particles, moved to HSE06's gap, without excitons, local fields, phonons or spin–orbit coupling", "program": "dft", "known_error": "In our tests on 54 crystals with direct gaps over 1.2 eV, it missed the refractive index measured below the gap by 3% on average, while Abbe numbers were about a quarter too high, and absorption near the edge was often only half the measured."}, "notes": ["If p, d or f levels of Sb form a band edge, spin–orbit coupling mixes them, which can brighten a weak or forbidden transition, though not one that parity forbids, and can shrink the spread between polarisations.", "The onsets share the error of HSE06's gap. In our tests on 150 semiconductors to which it gave 1 to 4 eV, HSE06 missed the measured gap by 0.3 eV on average, and was up to about 1 eV too narrow in ionic ones.", "The remaining notes are on the crystal's structure and ground state.", "Without spin–orbit coupling, a narrow gap in r²SCAN+rVV10 of a compound of Sb, Te, Hg or Tl can be too wide as well as too narrow.", "With spin–orbit coupling a gap in r²SCAN+rVV10 is usually too narrow, so it needn't be nearer the real one than the gap without."], "caution": "Some of these results are doubtful; see the notes after them.", "structure": {"cell": {"a": 5.121, "c": 16.317}, "sites": [["Ca", "4c", 0, 0.5, 0], ["Ca", "4e", 0, 0, 0.1755], ["Sb", "4e", 0, 0, 0.3651], ["S", "2a", 0, 0, 0]], "relaxed_in": "r²SCAN+rVV10", "starting_structure": "a calculated one from the Alexandria database"}, "values": {"refractive_index_at_long_wavelengths": 2.81, "electronic_permittivity": 7.91, "refractive_index_at_589_nm": 3.58, "refractive_index_at_589_nm_by_polarisation": {"across c": 3.76, "along c": 3.18}, "birefringence_at_long_wavelengths": 0.146, "birefringence_at_589_nm": 0.579, "abbe_number": null, "onset_of_direct_absorption_at_1_per_μm_eV": 2.02, "onset_above_band_gap_eV": 0.58, "onset_of_direct_absorption_at_10_per_μm_eV": 2.36, "direct_absorption_at_589_nm_per_μm": 2.5, "efficiency_of_an_ideal_solar_cell_0.5_μm_thick_by_direct_absorption_percent": 14.9}, "ground_state": {"method": "r²SCAN+rVV10", "program": "dft", "energy_above_hull_meV_per_atom": 96, "magnetic_order": "none"}, "notes_on_the_results": {"notes": ["Every transition is moved up by 0.47 eV, which makes the least direct gap 1.77 eV, as in HSE06. The band gap in HSE06 is 1.44 eV, and without phonons nothing is absorbed between the two.", "The transition across r²SCAN+rVV10's least direct gap, at Γ, is forbidden or nearly so: its Kane energy 2|p|²/m is under 0.01 eV. The first transition at that point whose mean Kane energy is 1 eV or more lies 0.22 eV higher.", "Some polarisation reaches 1 per μm at 2.01 eV, and at 2.23 eV all of them do, a spread of 0.22 eV. By axis, it is first reached at 2.01 eV across c and 2.23 eV along c.", "Up to 9 eV, the mean ε₂, smoothed by 0.1 eV, has peaks of 12 at 3.2 eV, 13 at 3.9 eV and 3.0 at 8.7 eV.", "Light of 589 nm lies above the direct gap, so the index there is the real part of a complex one, which we haven't tested and which can change fast with the wavelength. The mean index rises by 0.5228 from 656 to 486 nm, for an Abbe number of 4.9, which doesn't count, since the crystal absorbs at or near those wavelengths.", "Sunlight (AM1.5G) offers 31.1 mA/cm² above the band gap of 1.44 eV, of which a film 500 nm thick on a mirror, with no reflection at its front, absorbs 14.4 by direct transitions. With only the radiative loss of a perfect absorber with that gap, a film's efficiency would be 14.9%. With so indirect a gap a real film also absorbs with a phonon's help, as silicon does, and could be far more efficient.", "Spin–orbit coupling, which is left out, narrows the least direct gap by 0.15 eV, and may move the onsets by as much.", "The remaining notes are on the crystal's structure and ground state.", "Another structure of this formula, one from the Materials Project in space group I-42d, lies 28 meV per atom below the crystal."]}, "run_times": {"this_property": ["HSE06 single point with band energies (7 atoms, 64 k-points, bands at 1 k-point): 10 s on 16 vCPUs (AMD EPYC).", "r²SCAN+rVV10 single point with independent-particle optics (7 atoms, 72 k-points, 96 bands, k·p interpolation between the k-points): 37 s on 4 vCPUs (AMD EPYC).", "r²SCAN+rVV10 single point with independent-particle optics (7 atoms, 72 k-points, 1 k-point for the optics, 32 empty bands): 16 s on 4 vCPUs (AMD EPYC).", "Together these used 6.2 vCPU-minutes."]}}